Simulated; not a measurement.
{"formula": "Sr2Ag3In2", "space_group": "Cmcm", "property": "relaxed structure and formation energy", "method": {"name": "r²SCAN", "program": "dft", "known_error": "On alloys and other crystals with few anions or none in our tests, it missed measured formation enthalpies by 0.05 eV per atom and volumes by 1.5% on average. Its competing phases and elements may have used any of our builds. Put on one zero, their energies agreed within 0.13 meV per atom in nine of ten, but about one magnetic run in fifty ended in another state."}, "notes": ["A learned potential took the relaxation's first steps, and DFT finished it. No distortion of lower symmetry was looked for, except any that an order of spins or orbitals brings, so the crystal may be unstable against one.", "The hull is built from a list of measured and predicted phases of these elements, in the same method. Most of those were relaxed by a learned potential and then loosely by DFT, which in a few left the potential's cell as it was.", "In our tests the cohesive energies of 22 transition metals missed by 0.4 eV per atom on average, and a compound carries its elements' errors in proportion.", "The states at the Fermi level are averaged over about 0.1 eV.", "A label such as Sr1 counts that element's sites, in the structure's order.", "The formation energy is relative to fcc Sr (ferromagnetic in r²SCAN, unlike the real metal; the moments lower that metal by about 8 meV per Sr atom), fcc Ag and tetragonal In.", "Our list of phases has no other structure of this formula, so none was compared."], "structure": {"cell": {"a": 4.602, "b": 20.347, "c": 7.961}, "sites": [["Sr", "4c", 0, 0.0592, 0.25], ["Sr", "4c", 0, 0.8498, 0.25], ["Ag", "4c", 0, 0.2268, 0.25], ["Ag", "8f", 0, 0.4403, 0.0734], ["In", "8f", 0, 0.3078, 0.5558]], "relaxed_in": "r²SCAN", "before_relaxation": {"source": "a calculated one from the Alexandria database", "space_group": "Cmcm", "cell": {"a": 4.664, "b": 20.636, "c": 7.959}, "sites": [["Sr", "4c", 0, 0.0572, 0.25], ["Sr", "4c", 0, 0.8487, 0.25], ["Ag", "4c", 0, 0.2253, 0.25], ["Ag", "8f", 0, 0.4398, 0.0714], ["In", "8f", 0, 0.3082, 0.554]]}}, "values": {"formation_energy_eV_per_atom": -0.363, "energy_above_hull_meV_per_atom": 39, "cohesive_energy_eV_per_atom": 2.79, "band_gap_eV": 0.0, "states_at_fermi_level_per_eV_per_atom": 0.4, "unenhanced_sommerfeld_coefficient_mJ_per_K2_per_mol_of_atoms": 0.94, "density_g_per_cm3": 6.49, "volume_Å3_per_atom": 26.62, "magnetic_order": "none", "dimensions_of_bonding": 3, "is_polar": false, "nearest_neighbours_Å": {"Ag–Ag": 2.7, "Ag–In": 2.86, "Sr–Ag": 3.27}, "neighbours": {"Sr1": "9 Ag (1 at 3.41, 4 at 3.45 and 4 at 3.62 Å) and 4 In at 3.87 Å", "Sr2": "6 Ag (4 at 3.27 and 2 at 3.40 Å) and 6 In (4 at 3.46 and 2 at 3.56 Å)", "Ag1": "6 In (4 at 2.86 and 2 at 2.94 Å) and 3 Sr (2 at 3.40 and 1 at 3.41 Å)", "Ag2": "2 Ag at 2.70 and 2.81 Å, 1 In at 2.89 Å and 6 Sr (2 at 3.27, 2 at 3.45 and 2 at 3.62 Å)", "In": "4 Ag (2 at 2.86, 1 at 2.89 and 1 at 2.94 Å), 3 In (1 at 3.09 and 2 at 3.41 Å) and 5 Sr (2 at 3.46, 1 at 3.56 and 2 at 3.87 Å)"}, "lowest_mixture_of_other_formulas": [{"formula": "SrAgIn", "space_group": "Imm2", "share_of_atoms": 0.571, "formation_energy_eV_per_atom": -0.459, "structure_is_from": "OQMD"}, {"formula": "SrAg5", "space_group": "P6/mmm", "share_of_atoms": 0.286, "formation_energy_eV_per_atom": -0.181, "structure_is_from": "the Materials Project"}, {"formula": "SrIn2", "space_group": "P6_3/mmc", "share_of_atoms": 0.143, "formation_energy_eV_per_atom": -0.621, "structure_is_from": "the Materials Project"}], "energy_above_that_mixture_meV_per_atom": 39}, "notes_on_the_results": {"notes": ["The relaxed crystal is itself among the listed phases, one from Alexandria.", "No lower state came from starting with parallel spins."]}, "run_times": {"relaxation_and_ground_state": ["The learned potential PET-MAD, first guess at the structure, which DFT may not use (14 atoms): 8 s on 4 vCPUs (Intel Xeon).", "r²SCAN single point, 2 runs (14 atoms): 14 s (135 k-points, light settings) and 28 s (36 k-points, spin-polarised) on 4 vCPUs (AMD EPYC).", "r²SCAN single point, 3 runs (14 atoms): from 11 s to 13 s (both of those: 135 k-points, spin-polarised, light settings) on 16 vCPUs (AMD EPYC), summing to 37 s.", "r²SCAN relaxation, 2 runs (14 atoms, 4 steps): 14 s (135 k-points) and 20 s (240 k-points) on 16 vCPUs (AMD EPYC).", "r²SCAN single point with band energies (14 atoms, 120 k-points, bands at 152 k-points): 27 s on 16 vCPUs (AMD EPYC).", "Together these used 29 vCPU-minutes."]}}